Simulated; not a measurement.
{"series": "O K edges: oxygen vacancies in amorphous Ga–Zn oxide (Ga:Zn = 5:1)", "what_changes": "the site", "about": "These values are gathered from the members' own records, and the series may have further members that aren't given here. A pair of members is compared in the methods that have both. The methods disagree on it if two put it in opposite orders, each by more than any stated margin, and it's otherwise too close to tell if one is within that margin. Signs are counted likewise. A percentage is null where the mean size is within the margin. Agreement between methods doesn't show that they're right.", "quantities": [{"quantity": "the edge of the most changed O within 4 Å at charge +2, in eV", "methods_and_checks": ["Plane-wave PAW DFT in VASP 6.6.1, with the potentials In_d, Ga_d_GW, Zn, O and H, at 450 eV, in a periodic amorphous cell of about 72 metal atoms, made self-consistent at the one k-point (¼, ¼, ¼). Each run begins with a rough one in PBEsol, which in a charged cell gives a BRMIX warning, as it starts from neutral atoms. Every run is a single point at a structure that r²SCAN relaxed in our DFT code, in a cell that a learned potential had quenched. A defect's structure is a minimum from a search about one site. It needn't be the lowest there, nor its charge the stable one. The cell has one defect for about 100 O, and a uniform background cancels any charge. Its O are matched to the perfect film's by the least movement, which also names any vacant site, and a distance from the defect is from the nearest of that site and its H. The O K edge is the absorption of X-rays by one O's 1s electron, in the dipole approximation, as the mean of three polarisations. The cell is made self-consistent, without spin, with a whole 1s electron or half of one taken from that O and from the cell, in the meta-GGA r²SCAN or LAK. With that density held, the empty levels are found at four special k-points. A line's energy is its level, plus the cost in total energy of the whole hole in the same functional, plus one constant for each method, which puts crystalline ZnO's highest peak at 537.6 eV, the median of seven published spectra, which span 1.1 eV. Lines are Gaussians, 1 eV wide at half height, and there are no vibrations or excitations of a second electron. Everything is for 528 to 548 eV. The edge is where the cross-section first reaches 0.25 Mb, the mean energy is weighted by it, and a peak is a maximum that stands out by 3% of the highest. An initial-state shift is the depth of r²SCAN's 1s level with no hole, less the mean in the perfect cell. For that, the levels of the half of the atoms that lie furthest from the defect are aligned with the perfect cell's. The O is the hydroxyl's, or at a vacancy the one within 4 Å whose level the vacancy changes most, up or down. It's compared with the O at the same site of the perfect film. A film's spectrum would be the mean over all its O. The initial-state shifts aren't corrected for the charged defect's periodic images or background. In, Ga and Zn count as bonded to O within 2.65, 2.35 and 2.5 Å, and to H within 2.45, 2.2 and 2.25, and H to O within 1.3. At three sites in r²SCAN with a whole hole, a 3×3×3 mesh in place of the four k-points changed the cross-section by 1% on average, and moved the edge and peaks by at most 0.1 eV, though a faint peak can come or go. No larger cell was tried, and no second code has repeated a spectrum. Six measured peaks of crystalline β-Ga₂O₃, In₂O₃ and Mg(OH)₂ were compared with our nearest ones. On the scale that we had fixed beforehand, from the highest peaks of ZnO and MgO, r²SCAN's with a whole hole were 1.0 eV off on average, or 30% of the peaks' spacing, which misses our bar of 15%. That matched different peaks of MgO, so after seeing the spectra we set the scale here on ZnO alone. On it the miss is 0.5 eV (15%) with a whole hole in either functional, which is no fresh test. Half a hole does as well on the oxides, but gives no separate first peak in the hydroxide. The heights weren't checked, and we found no measured spectrum of a film like these or of a defect."], "members": [{"member": "cell 1, site 122, O 111 (Ga3)", "note": "Its form leaves a lasting rearrangement of the film.", "r²SCAN, whole hole": 533.28, "LAK, whole hole": 533.2}, {"member": "cell 1, site 136, O 124 (Ga3Zn)", "note": "Its form lies over another that a wider search found at its site.", "r²SCAN, whole hole": 532.85, "r²SCAN, half a hole": 532.88, "LAK, whole hole": 532.68}, {"note": "Its form lies over another that a wider search found at its site.", "r²SCAN, whole hole": 532.73, "r²SCAN, half a hole": 532.78, "LAK, whole hole": 532.65}, {"member": "cell 1, site 151, from a later search, O 112 (Ga3)", "r²SCAN, whole hole": 533.04, "r²SCAN, half a hole": 533.14, "LAK, whole hole": 532.99}, {"member": "cell 1, site 154, O 125 (Ga4)", "note": "Its form leaves a lasting rearrangement of the film.", "r²SCAN, whole hole": 532.31, "r²SCAN, half a hole": 532.29, "LAK, whole hole": 532.12}, {"note": "Its form lies over another that a wider search found at its site.", "LAK, whole hole": 531.97}, {"note": "Its form leaves a lasting rearrangement of the film.", "r²SCAN, whole hole": 532.57, "r²SCAN, half a hole": 532.69, "LAK, whole hole": 532.5}, {"member": "cell 2, site 115, O 79 (Ga2Zn)", "r²SCAN, whole hole": 532.22, "r²SCAN, half a hole": 532.37}, {"member": "cell 2, site 131, O 81 (Ga2Zn)", "note": "Its form leaves a lasting rearrangement of the film.", "r²SCAN, half a hole": 532.98, "LAK, whole hole": 532.79}, {"note": "Its form leaves a lasting rearrangement of the film.", "r²SCAN, whole hole": 532.88, "r²SCAN, half a hole": 532.97, "LAK, whole hole": 532.81}, {"note": "Its form lies over another that a wider search found at its site."}, {"member": "cell 3, site 162, O 161 (Ga3)", "r²SCAN, half a hole": 532.43, "LAK, whole hole": 532.25}, {"member": "cell 3, site 92, O 112 (Ga3)", "note": "Its form leaves a lasting rearrangement of the film.", "r²SCAN, whole hole": 533.25, "r²SCAN, half a hole": 533.3, "LAK, whole hole": 533.15}, {"member": "cell 4, site 130, O 76 (Ga3)", "note": "Its form lies over another that a wider search found at its site.", "r²SCAN, half a hole": 532.87, "LAK, whole hole": 532.81}, {"note": "Its form leaves a lasting rearrangement of the film. Its form lies over another that a wider search found at its site.", "r²SCAN, whole hole": 531.54, "r²SCAN, half a hole": 531.97, "LAK, whole hole": 531.43}, {"member": "cell 4, site 165, O 153 (Ga3)", "r²SCAN, whole hole": 532.94, "LAK, whole hole": 532.9}, {"member": "cell 4, site 169, O 115 (Ga2Zn)", "r²SCAN, half a hole": 532.54, "LAK, whole hole": 532.22}, {"member": "cell 5, site 133, O 97 (Ga3)", "r²SCAN, whole hole": 532.58, "r²SCAN, half a hole": 532.57, "LAK, whole hole": 532.48}, {"note": "Its form leaves a lasting rearrangement of the film. Its form lies over another that a wider search found at its site.", "r²SCAN, half a hole": 532.9, "LAK, whole hole": 532.73}, {"note": "Its form leaves a lasting rearrangement of the film.", "r²SCAN, whole hole": 532.59, "r²SCAN, half a hole": 532.69, "LAK, whole hole": 532.53}, {"member": "cell 5, site 72, O 76 (Ga3)", "note": "Its form leaves a lasting rearrangement of the film.", "r²SCAN, whole hole": 532.53, "r²SCAN, half a hole": 532.58, "LAK, whole hole": 532.44}, {"member": "cell 5, site 85, O 83 (Ga4)", "note": "Its form leaves a lasting rearrangement of the film.", "r²SCAN, whole hole": 533.57, "r²SCAN, half a hole": 533.62, "LAK, whole hole": 533.53}, {"member": "cell 6, site 113, O 93 (Ga3)", "r²SCAN, half a hole": 532.98, "LAK, whole hole": 532.86}, {"note": "Its form leaves a lasting rearrangement of the film."}, {"member": "cell 6, site 142, O 123 (Ga3Zn)", "note": "Its form leaves a lasting rearrangement of the film.", "r²SCAN, half a hole": 532.17, "LAK, whole hole": 532.09}, {"member": "cell 7, site 167, O 168 (Ga2Zn)", "r²SCAN, whole hole": 532.79, "r²SCAN, half a hole": 532.81, "LAK, whole hole": 532.66}, {"member": "cell 7, site 171, O 97 (Ga3)", "r²SCAN, whole hole": 532.5, "r²SCAN, half a hole": 532.49, "LAK, whole hole": 532.41}, {"member": "cell 7, site 72, O 149 (Ga3)", "note": "Its form lies over another that a wider search found at its site.", "r²SCAN, whole hole": 532.38, "r²SCAN, half a hole": 532.54, "LAK, whole hole": 532.26}, {"member": "cell 7, site 93, O 119 (Ga2)", "note": "Its form leaves a lasting rearrangement of the film.", "r²SCAN, whole hole": 531.38, "r²SCAN, half a hole": 531.76, "LAK, whole hole": 531.34}, {"member": "cell 8, site 132, O 112 (Ga2Zn)", "r²SCAN, whole hole": 532.56, "r²SCAN, half a hole": 532.64, "LAK, whole hole": 532.45}, {"member": "cell 8, site 133, O 170 (Ga3)", "note": "Its form lies over another that a wider search found at its site.", "r²SCAN, whole hole": 532.57, "r²SCAN, half a hole": 532.64, "LAK, whole hole": 532.48}, {"member": "cell 8, site 146, O 81 (Ga3Zn)", "note": "Its form leaves a lasting rearrangement of the film.", "r²SCAN, whole hole": 532.59, "r²SCAN, half a hole": 532.57, "LAK, whole hole": 532.43}, {"member": "cell 8, site 161, O 165 (Ga3)", "note": "Its form leaves a lasting rearrangement of the film.", "r²SCAN, whole hole": 533.18, "r²SCAN, half a hole": 533.25, "LAK, whole hole": 533.09}]}, {"quantity": "the mean energy of the most changed O within 4 Å at charge +2, in eV", "methods_and_checks": ["Plane-wave PAW DFT in VASP 6.6.1, with the potentials In_d, Ga_d_GW, Zn, O and H, at 450 eV, in a periodic amorphous cell of about 72 metal atoms, made self-consistent at the one k-point (¼, ¼, ¼). Each run begins with a rough one in PBEsol, which in a charged cell gives a BRMIX warning, as it starts from neutral atoms. Every run is a single point at a structure that r²SCAN relaxed in our DFT code, in a cell that a learned potential had quenched. A defect's structure is a minimum from a search about one site. It needn't be the lowest there, nor its charge the stable one. The cell has one defect for about 100 O, and a uniform background cancels any charge. Its O are matched to the perfect film's by the least movement, which also names any vacant site, and a distance from the defect is from the nearest of that site and its H. The O K edge is the absorption of X-rays by one O's 1s electron, in the dipole approximation, as the mean of three polarisations. The cell is made self-consistent, without spin, with a whole 1s electron or half of one taken from that O and from the cell, in the meta-GGA r²SCAN or LAK. With that density held, the empty levels are found at four special k-points. A line's energy is its level, plus the cost in total energy of the whole hole in the same functional, plus one constant for each method, which puts crystalline ZnO's highest peak at 537.6 eV, the median of seven published spectra, which span 1.1 eV. Lines are Gaussians, 1 eV wide at half height, and there are no vibrations or excitations of a second electron. Everything is for 528 to 548 eV. The edge is where the cross-section first reaches 0.25 Mb, the mean energy is weighted by it, and a peak is a maximum that stands out by 3% of the highest. An initial-state shift is the depth of r²SCAN's 1s level with no hole, less the mean in the perfect cell. For that, the levels of the half of the atoms that lie furthest from the defect are aligned with the perfect cell's. The O is the hydroxyl's, or at a vacancy the one within 4 Å whose level the vacancy changes most, up or down. It's compared with the O at the same site of the perfect film. A film's spectrum would be the mean over all its O. The initial-state shifts aren't corrected for the charged defect's periodic images or background. In, Ga and Zn count as bonded to O within 2.65, 2.35 and 2.5 Å, and to H within 2.45, 2.2 and 2.25, and H to O within 1.3. At three sites in r²SCAN with a whole hole, a 3×3×3 mesh in place of the four k-points changed the cross-section by 1% on average, and moved the edge and peaks by at most 0.1 eV, though a faint peak can come or go. No larger cell was tried, and no second code has repeated a spectrum. Six measured peaks of crystalline β-Ga₂O₃, In₂O₃ and Mg(OH)₂ were compared with our nearest ones. On the scale that we had fixed beforehand, from the highest peaks of ZnO and MgO, r²SCAN's with a whole hole were 1.0 eV off on average, or 30% of the peaks' spacing, which misses our bar of 15%. That matched different peaks of MgO, so after seeing the spectra we set the scale here on ZnO alone. On it the miss is 0.5 eV (15%) with a whole hole in either functional, which is no fresh test. Half a hole does as well on the oxides, but gives no separate first peak in the hydroxide. The heights weren't checked, and we found no measured spectrum of a film like these or of a defect."], "members": [{"member": "cell 1, site 122, O 111 (Ga3)", "note": "Its form leaves a lasting rearrangement of the film.", "r²SCAN, whole hole": 538.45, "r²SCAN, half a hole": 538.85, "LAK, whole hole": 538.42}, {"member": "cell 1, site 136, O 124 (Ga3Zn)", "note": "Its form lies over another that a wider search found at its site.", "r²SCAN, whole hole": 538.93, "r²SCAN, half a hole": 539.34, "LAK, whole hole": 538.88}, {"note": "Its form lies over another that a wider search found at its site.", "r²SCAN, whole hole": 538.56, "r²SCAN, half a hole": 538.96, "LAK, whole hole": 538.53}, {"member": "cell 1, site 151, from a later search, O 112 (Ga3)", "r²SCAN, whole hole": 538.51, "r²SCAN, half a hole": 538.97, "LAK, whole hole": 538.46}, {"member": "cell 1, site 154, O 125 (Ga4)", "note": "Its form leaves a lasting rearrangement of the film.", "r²SCAN, half a hole": 539.37, "LAK, whole hole": 538.95}, {"note": "Its form lies over another that a wider search found at its site.", "r²SCAN, whole hole": 539.03, "r²SCAN, half a hole": 539.4, "LAK, whole hole": 538.96}, {"note": "Its form leaves a lasting rearrangement of the film.", "r²SCAN, whole hole": 538.6, "r²SCAN, half a hole": 539.07, "LAK, whole hole": 538.54}, {"member": "cell 2, site 115, O 79 (Ga2Zn)", "r²SCAN, half a hole": 539.09}, {"member": "cell 2, site 131, O 81 (Ga2Zn)", "note": "Its form leaves a lasting rearrangement of the film.", "r²SCAN, whole hole": 538.56, "r²SCAN, half a hole": 539.0, "LAK, whole hole": 538.52}, {"note": "Its form leaves a lasting rearrangement of the film.", "r²SCAN, whole hole": 538.67, "r²SCAN, half a hole": 539.14, "LAK, whole hole": 538.67}, {"note": "Its form lies over another that a wider search found at its site."}, {"member": "cell 3, site 162, O 161 (Ga3)", "r²SCAN, whole hole": 539.19, "r²SCAN, half a hole": 539.57, "LAK, whole hole": 539.18}, {"member": "cell 3, site 92, O 112 (Ga3)", "note": "Its form leaves a lasting rearrangement of the film.", "r²SCAN, whole hole": 538.89, "r²SCAN, half a hole": 539.47}, {"member": "cell 4, site 130, O 76 (Ga3)", "note": "Its form lies over another that a wider search found at its site.", "r²SCAN, whole hole": 538.8, "r²SCAN, half a hole": 539.24, "LAK, whole hole": 538.77}, {"note": "Its form leaves a lasting rearrangement of the film. Its form lies over another that a wider search found at its site.", "r²SCAN, whole hole": 538.32, "r²SCAN, half a hole": 538.68, "LAK, whole hole": 538.23}, {"member": "cell 4, site 165, O 153 (Ga3)", "r²SCAN, half a hole": 539.34, "LAK, whole hole": 538.8}, {"member": "cell 4, site 169, O 115 (Ga2Zn)", "r²SCAN, whole hole": 539.07, "r²SCAN, half a hole": 539.44, "LAK, whole hole": 539.03}, {"member": "cell 5, site 133, O 97 (Ga3)", "r²SCAN, half a hole": 538.92, "LAK, whole hole": 538.5}, {"note": "Its form leaves a lasting rearrangement of the film. Its form lies over another that a wider search found at its site.", "r²SCAN, whole hole": 538.68, "r²SCAN, half a hole": 539.12}, {"note": "Its form leaves a lasting rearrangement of the film.", "r²SCAN, whole hole": 538.47, "r²SCAN, half a hole": 538.77, "LAK, whole hole": 538.42}, {"member": "cell 5, site 72, O 76 (Ga3)", "note": "Its form leaves a lasting rearrangement of the film.", "r²SCAN, whole hole": 538.46, "LAK, whole hole": 538.4}, {"member": "cell 5, site 85, O 83 (Ga4)", "note": "Its form leaves a lasting rearrangement of the film.", "r²SCAN, half a hole": 539.39, "LAK, whole hole": 538.93}, {"member": "cell 6, site 113, O 93 (Ga3)", "r²SCAN, whole hole": 538.36, "r²SCAN, half a hole": 538.8, "LAK, whole hole": 538.3}, {"note": "Its form leaves a lasting rearrangement of the film."}, {"member": "cell 6, site 142, O 123 (Ga3Zn)", "note": "Its form leaves a lasting rearrangement of the film.", "r²SCAN, half a hole": 538.98, "LAK, whole hole": 538.56}, {"member": "cell 7, site 167, O 168 (Ga2Zn)", "r²SCAN, whole hole": 538.46, "r²SCAN, half a hole": 538.91, "LAK, whole hole": 538.39}, {"member": "cell 7, site 171, O 97 (Ga3)", "r²SCAN, whole hole": 538.75, "r²SCAN, half a hole": 539.08, "LAK, whole hole": 538.69}, {"member": "cell 7, site 72, O 149 (Ga3)", "note": "Its form lies over another that a wider search found at its site.", "r²SCAN, whole hole": 538.32, "LAK, whole hole": 538.28}, {"member": "cell 7, site 93, O 119 (Ga2)", "note": "Its form leaves a lasting rearrangement of the film.", "r²SCAN, whole hole": 538.4, "r²SCAN, half a hole": 538.8, "LAK, whole hole": 538.32}, {"member": "cell 8, site 132, O 112 (Ga2Zn)", "r²SCAN, whole hole": 538.44, "r²SCAN, half a hole": 538.85, "LAK, whole hole": 538.35}, {"member": "cell 8, site 133, O 170 (Ga3)", "note": "Its form lies over another that a wider search found at its site.", "r²SCAN, whole hole": 539.03, "r²SCAN, half a hole": 539.47, "LAK, whole hole": 539.01}, {"member": "cell 8, site 146, O 81 (Ga3Zn)", "note": "Its form leaves a lasting rearrangement of the film.", "r²SCAN, whole hole": 538.37, "r²SCAN, half a hole": 538.75, "LAK, whole hole": 538.33}, {"member": "cell 8, site 161, O 165 (Ga3)", "note": "Its form leaves a lasting rearrangement of the film.", "r²SCAN, whole hole": 538.41, "r²SCAN, half a hole": 538.91, "LAK, whole hole": 538.36}]}, {"quantity": "the change from the perfect film in the edge of the most changed O within 4 Å at charge +2, in eV", "methods_and_checks": ["Plane-wave PAW DFT in VASP 6.6.1, with the potentials In_d, Ga_d_GW, Zn, O and H, at 450 eV, in a periodic amorphous cell of about 72 metal atoms, made self-consistent at the one k-point (¼, ¼, ¼). Each run begins with a rough one in PBEsol, which in a charged cell gives a BRMIX warning, as it starts from neutral atoms. Every run is a single point at a structure that r²SCAN relaxed in our DFT code, in a cell that a learned potential had quenched. A defect's structure is a minimum from a search about one site. It needn't be the lowest there, nor its charge the stable one. The cell has one defect for about 100 O, and a uniform background cancels any charge. Its O are matched to the perfect film's by the least movement, which also names any vacant site, and a distance from the defect is from the nearest of that site and its H. The O K edge is the absorption of X-rays by one O's 1s electron, in the dipole approximation, as the mean of three polarisations. The cell is made self-consistent, without spin, with a whole 1s electron or half of one taken from that O and from the cell, in the meta-GGA r²SCAN or LAK. With that density held, the empty levels are found at four special k-points. A line's energy is its level, plus the cost in total energy of the whole hole in the same functional, plus one constant for each method, which puts crystalline ZnO's highest peak at 537.6 eV, the median of seven published spectra, which span 1.1 eV. Lines are Gaussians, 1 eV wide at half height, and there are no vibrations or excitations of a second electron. Everything is for 528 to 548 eV. The edge is where the cross-section first reaches 0.25 Mb, the mean energy is weighted by it, and a peak is a maximum that stands out by 3% of the highest. An initial-state shift is the depth of r²SCAN's 1s level with no hole, less the mean in the perfect cell. For that, the levels of the half of the atoms that lie furthest from the defect are aligned with the perfect cell's. The O is the hydroxyl's, or at a vacancy the one within 4 Å whose level the vacancy changes most, up or down. It's compared with the O at the same site of the perfect film. A film's spectrum would be the mean over all its O. The initial-state shifts aren't corrected for the charged defect's periodic images or background. In, Ga and Zn count as bonded to O within 2.65, 2.35 and 2.5 Å, and to H within 2.45, 2.2 and 2.25, and H to O within 1.3. At three sites in r²SCAN with a whole hole, a 3×3×3 mesh in place of the four k-points changed the cross-section by 1% on average, and moved the edge and peaks by at most 0.1 eV, though a faint peak can come or go. No larger cell was tried, and no second code has repeated a spectrum. Six measured peaks of crystalline β-Ga₂O₃, In₂O₃ and Mg(OH)₂ were compared with our nearest ones. On the scale that we had fixed beforehand, from the highest peaks of ZnO and MgO, r²SCAN's with a whole hole were 1.0 eV off on average, or 30% of the peaks' spacing, which misses our bar of 15%. That matched different peaks of MgO, so after seeing the spectra we set the scale here on ZnO alone. On it the miss is 0.5 eV (15%) with a whole hole in either functional, which is no fresh test. Half a hole does as well on the oxides, but gives no separate first peak in the hydroxide. The heights weren't checked, and we found no measured spectrum of a film like these or of a defect."], "members": [{"member": "cell 1, site 122, O 111 (Ga3)", "note": "Its form leaves a lasting rearrangement of the film.", "r²SCAN, half a hole": 0.38}, {"member": "cell 1, site 136, O 124 (Ga3Zn)", "note": "Its form lies over another that a wider search found at its site.", "r²SCAN, whole hole": -0.03, "r²SCAN, half a hole": -0.09}, {"note": "Its form lies over another that a wider search found at its site.", "LAK, whole hole": 0.09}, {"member": "cell 1, site 151, from a later search, O 112 (Ga3)", "r²SCAN, whole hole": 0.24, "r²SCAN, half a hole": 0.23, "LAK, whole hole": 0.23}, {"member": "cell 1, site 154, O 125 (Ga4)", "note": "Its form leaves a lasting rearrangement of the film.", "r²SCAN, whole hole": -0.74, "LAK, whole hole": -0.92}, {"note": "Its form lies over another that a wider search found at its site.", "r²SCAN, whole hole": 0.55, "LAK, whole hole": 0.35}, {"note": "Its form leaves a lasting rearrangement of the film.", "r²SCAN, half a hole": -0.24}, {"member": "cell 2, site 115, O 79 (Ga2Zn)", "r²SCAN, whole hole": -0.69, "r²SCAN, half a hole": -0.66, "LAK, whole hole": -0.7}, {"member": "cell 2, site 131, O 81 (Ga2Zn)", "note": "Its form leaves a lasting rearrangement of the film.", "r²SCAN, whole hole": 0.31, "r²SCAN, half a hole": 0.25, "LAK, whole hole": 0.2}, {"note": "Its form leaves a lasting rearrangement of the film.", "r²SCAN, half a hole": 0.19, "LAK, whole hole": 0.26}, {"LAK, whole hole": 0.1}, {"note": "Its form lies over another that a wider search found at its site.", "r²SCAN, half a hole": -0.04, "LAK, whole hole": -0.06}, {"member": "cell 3, site 162, O 161 (Ga3)", "r²SCAN, whole hole": -0.24, "r²SCAN, half a hole": -0.24}, {"member": "cell 3, site 92, O 112 (Ga3)", "note": "Its form leaves a lasting rearrangement of the film.", "r²SCAN, whole hole": 0.55, "r²SCAN, half a hole": 0.53, "LAK, whole hole": 0.48}, {"member": "cell 4, site 130, O 76 (Ga3)", "note": "Its form lies over another that a wider search found at its site.", "r²SCAN, whole hole": -0.07, "r²SCAN, half a hole": -0.08}, {"note": "Its form leaves a lasting rearrangement of the film. Its form lies over another that a wider search found at its site.", "r²SCAN, whole hole": -1.4, "r²SCAN, half a hole": -1.02, "LAK, whole hole": -1.44}, {"member": "cell 4, site 165, O 153 (Ga3)", "r²SCAN, whole hole": -0.49, "r²SCAN, half a hole": -0.42, "LAK, whole hole": -0.47}, {"member": "cell 4, site 169, O 115 (Ga2Zn)", "r²SCAN, whole hole": -0.3, "r²SCAN, half a hole": -0.27, "LAK, whole hole": -0.42}, {"member": "cell 5, site 133, O 97 (Ga3)", "r²SCAN, whole hole": 0.41, "r²SCAN, half a hole": 0.42, "LAK, whole hole": 0.38}, {"note": "Its form leaves a lasting rearrangement of the film. Its form lies over another that a wider search found at its site.", "r²SCAN, whole hole": -0.22, "r²SCAN, half a hole": -0.22}, {"note": "Its form leaves a lasting rearrangement of the film.", "r²SCAN, whole hole": 0.09, "r²SCAN, half a hole": 0.05, "LAK, whole hole": 0.09}, {"member": "cell 5, site 72, O 76 (Ga3)", "note": "Its form leaves a lasting rearrangement of the film.", "r²SCAN, whole hole": 1.15, "LAK, whole hole": 1.07}, {"member": "cell 5, site 85, O 83 (Ga4)", "note": "Its form leaves a lasting rearrangement of the film.", "r²SCAN, whole hole": 0.66, "r²SCAN, half a hole": 0.69, "LAK, whole hole": 0.67}, {"member": "cell 6, site 113, O 93 (Ga3)", "r²SCAN, half a hole": 0.31}, {"note": "Its form leaves a lasting rearrangement of the film."}, {"member": "cell 6, site 142, O 123 (Ga3Zn)", "note": "Its form leaves a lasting rearrangement of the film.", "r²SCAN, whole hole": -0.53, "LAK, whole hole": -0.67}, {"member": "cell 7, site 167, O 168 (Ga2Zn)", "r²SCAN, whole hole": 0.06, "r²SCAN, half a hole": -0.1, "LAK, whole hole": -0.01}, {"member": "cell 7, site 171, O 97 (Ga3)", "r²SCAN, whole hole": -0.26}, {"member": "cell 7, site 72, O 149 (Ga3)", "note": "Its form lies over another that a wider search found at its site.", "r²SCAN, half a hole": -0.24, "LAK, whole hole": -0.19}, {"member": "cell 7, site 93, O 119 (Ga2)", "note": "Its form leaves a lasting rearrangement of the film.", "r²SCAN, whole hole": -1.37, "r²SCAN, half a hole": -1.02, "LAK, whole hole": -1.4}, {"member": "cell 8, site 132, O 112 (Ga2Zn)", "r²SCAN, whole hole": 0.3, "LAK, whole hole": 0.25}, {"member": "cell 8, site 133, O 170 (Ga3)", "note": "Its form lies over another that a wider search found at its site.", "r²SCAN, half a hole": -0.09}, {"member": "cell 8, site 146, O 81 (Ga3Zn)", "note": "Its form leaves a lasting rearrangement of the film.", "r²SCAN, whole hole": -0.06, "r²SCAN, half a hole": -0.21}, {"member": "cell 8, site 161, O 165 (Ga3)", "note": "Its form leaves a lasting rearrangement of the film.", "r²SCAN, whole hole": 0.67, "LAK, whole hole": 0.63}]}, {"quantity": "the change from the perfect film in the mean energy of the most changed O within 4 Å at charge +2, in eV", "methods_and_checks": ["Plane-wave PAW DFT in VASP 6.6.1, with the potentials In_d, Ga_d_GW, Zn, O and H, at 450 eV, in a periodic amorphous cell of about 72 metal atoms, made self-consistent at the one k-point (¼, ¼, ¼). Each run begins with a rough one in PBEsol, which in a charged cell gives a BRMIX warning, as it starts from neutral atoms. Every run is a single point at a structure that r²SCAN relaxed in our DFT code, in a cell that a learned potential had quenched. A defect's structure is a minimum from a search about one site. It needn't be the lowest there, nor its charge the stable one. The cell has one defect for about 100 O, and a uniform background cancels any charge. Its O are matched to the perfect film's by the least movement, which also names any vacant site, and a distance from the defect is from the nearest of that site and its H. The O K edge is the absorption of X-rays by one O's 1s electron, in the dipole approximation, as the mean of three polarisations. The cell is made self-consistent, without spin, with a whole 1s electron or half of one taken from that O and from the cell, in the meta-GGA r²SCAN or LAK. With that density held, the empty levels are found at four special k-points. A line's energy is its level, plus the cost in total energy of the whole hole in the same functional, plus one constant for each method, which puts crystalline ZnO's highest peak at 537.6 eV, the median of seven published spectra, which span 1.1 eV. Lines are Gaussians, 1 eV wide at half height, and there are no vibrations or excitations of a second electron. Everything is for 528 to 548 eV. The edge is where the cross-section first reaches 0.25 Mb, the mean energy is weighted by it, and a peak is a maximum that stands out by 3% of the highest. An initial-state shift is the depth of r²SCAN's 1s level with no hole, less the mean in the perfect cell. For that, the levels of the half of the atoms that lie furthest from the defect are aligned with the perfect cell's. The O is the hydroxyl's, or at a vacancy the one within 4 Å whose level the vacancy changes most, up or down. It's compared with the O at the same site of the perfect film. A film's spectrum would be the mean over all its O. The initial-state shifts aren't corrected for the charged defect's periodic images or background. In, Ga and Zn count as bonded to O within 2.65, 2.35 and 2.5 Å, and to H within 2.45, 2.2 and 2.25, and H to O within 1.3. At three sites in r²SCAN with a whole hole, a 3×3×3 mesh in place of the four k-points changed the cross-section by 1% on average, and moved the edge and peaks by at most 0.1 eV, though a faint peak can come or go. No larger cell was tried, and no second code has repeated a spectrum. Six measured peaks of crystalline β-Ga₂O₃, In₂O₃ and Mg(OH)₂ were compared with our nearest ones. On the scale that we had fixed beforehand, from the highest peaks of ZnO and MgO, r²SCAN's with a whole hole were 1.0 eV off on average, or 30% of the peaks' spacing, which misses our bar of 15%. That matched different peaks of MgO, so after seeing the spectra we set the scale here on ZnO alone. On it the miss is 0.5 eV (15%) with a whole hole in either functional, which is no fresh test. Half a hole does as well on the oxides, but gives no separate first peak in the hydroxide. The heights weren't checked, and we found no measured spectrum of a film like these or of a defect."], "members": [{"member": "cell 1, site 122, O 111 (Ga3)", "note": "Its form leaves a lasting rearrangement of the film.", "r²SCAN, whole hole": -0.61, "r²SCAN, half a hole": -0.74, "LAK, whole hole": -0.64}, {"member": "cell 1, site 136, O 124 (Ga3Zn)", "note": "Its form lies over another that a wider search found at its site.", "r²SCAN, whole hole": 0.17, "r²SCAN, half a hole": 0.19, "LAK, whole hole": 0.17}, {"note": "Its form lies over another that a wider search found at its site.", "r²SCAN, whole hole": -0.51, "r²SCAN, half a hole": -0.52, "LAK, whole hole": -0.52}, {"member": "cell 1, site 151, from a later search, O 112 (Ga3)", "r²SCAN, whole hole": -0.49, "r²SCAN, half a hole": -0.42, "LAK, whole hole": -0.49}, {"member": "cell 1, site 154, O 125 (Ga4)", "note": "Its form leaves a lasting rearrangement of the film.", "r²SCAN, whole hole": 0.06, "r²SCAN, half a hole": -0.05, "LAK, whole hole": 0.05}, {"note": "Its form lies over another that a wider search found at its site.", "r²SCAN, whole hole": 0.67, "r²SCAN, half a hole": 0.62, "LAK, whole hole": 0.68}, {"note": "Its form leaves a lasting rearrangement of the film.", "r²SCAN, whole hole": 0.02, "r²SCAN, half a hole": 0.03, "LAK, whole hole": -0.02}, {"member": "cell 2, site 115, O 79 (Ga2Zn)", "r²SCAN, half a hole": 0.08, "LAK, whole hole": 0.09}, {"member": "cell 2, site 131, O 81 (Ga2Zn)", "note": "Its form leaves a lasting rearrangement of the film.", "r²SCAN, whole hole": -0.05, "r²SCAN, half a hole": -0.05, "LAK, whole hole": -0.07}, {"note": "Its form leaves a lasting rearrangement of the film.", "r²SCAN, whole hole": 0.02, "r²SCAN, half a hole": 0.03, "LAK, whole hole": 0.02}, {"r²SCAN, whole hole": -0.09}, {"note": "Its form lies over another that a wider search found at its site."}, {"member": "cell 3, site 162, O 161 (Ga3)", "r²SCAN, whole hole": 0.17}, {"member": "cell 3, site 92, O 112 (Ga3)", "note": "Its form leaves a lasting rearrangement of the film.", "r²SCAN, whole hole": -0.08}, {"member": "cell 4, site 130, O 76 (Ga3)", "note": "Its form lies over another that a wider search found at its site.", "LAK, whole hole": -0.8}, {"note": "Its form leaves a lasting rearrangement of the film. Its form lies over another that a wider search found at its site.", "LAK, whole hole": -0.35}, {"member": "cell 4, site 165, O 153 (Ga3)", "r²SCAN, whole hole": 0.26}, {"member": "cell 4, site 169, O 115 (Ga2Zn)", "r²SCAN, whole hole": 0.4, "LAK, whole hole": 0.38}, {"member": "cell 5, site 133, O 97 (Ga3)", "r²SCAN, whole hole": -0.27, "LAK, whole hole": -0.3}, {"note": "Its form leaves a lasting rearrangement of the film. Its form lies over another that a wider search found at its site.", "r²SCAN, half a hole": -0.51, "LAK, whole hole": -0.41}, {"note": "Its form leaves a lasting rearrangement of the film.", "r²SCAN, whole hole": -0.24, "r²SCAN, half a hole": -0.31, "LAK, whole hole": -0.26}, {"member": "cell 5, site 72, O 76 (Ga3)", "note": "Its form leaves a lasting rearrangement of the film.", "r²SCAN, whole hole": -0.07, "LAK, whole hole": -0.05}, {"member": "cell 5, site 85, O 83 (Ga4)", "note": "Its form leaves a lasting rearrangement of the film.", "r²SCAN, half a hole": -0.04}, {"member": "cell 6, site 113, O 93 (Ga3)", "r²SCAN, whole hole": -0.47, "r²SCAN, half a hole": -0.51, "LAK, whole hole": -0.47}, {"note": "Its form leaves a lasting rearrangement of the film.", "r²SCAN, whole hole": 0.1}, {"member": "cell 6, site 142, O 123 (Ga3Zn)", "note": "Its form leaves a lasting rearrangement of the film.", "r²SCAN, half a hole": -0.49, "LAK, whole hole": -0.41}, {"member": "cell 7, site 167, O 168 (Ga2Zn)", "r²SCAN, whole hole": -0.37, "r²SCAN, half a hole": -0.4}, {"member": "cell 7, site 171, O 97 (Ga3)", "r²SCAN, whole hole": -0.05, "r²SCAN, half a hole": -0.2, "LAK, whole hole": -0.08}, {"member": "cell 7, site 72, O 149 (Ga3)", "note": "Its form lies over another that a wider search found at its site.", "r²SCAN, whole hole": -0.55, "r²SCAN, half a hole": -0.56, "LAK, whole hole": -0.55}, {"member": "cell 7, site 93, O 119 (Ga2)", "note": "Its form leaves a lasting rearrangement of the film.", "r²SCAN, whole hole": 0.01, "r²SCAN, half a hole": -0.03, "LAK, whole hole": 0.0}, {"member": "cell 8, site 132, O 112 (Ga2Zn)", "r²SCAN, whole hole": -0.08, "LAK, whole hole": -0.1}, {"member": "cell 8, site 133, O 170 (Ga3)", "note": "Its form lies over another that a wider search found at its site.", "r²SCAN, whole hole": 0.1, "r²SCAN, half a hole": 0.07, "LAK, whole hole": 0.09}, {"member": "cell 8, site 146, O 81 (Ga3Zn)", "note": "Its form leaves a lasting rearrangement of the film.", "r²SCAN, whole hole": -0.24, "LAK, whole hole": -0.24}, {"member": "cell 8, site 161, O 165 (Ga3)", "note": "Its form leaves a lasting rearrangement of the film.", "r²SCAN, half a hole": -0.37, "LAK, whole hole": -0.42}]}, {"quantity": "the edge of the most changed O within 4 Å at charge 0, in eV", "methods_and_checks": ["Plane-wave PAW DFT in VASP 6.6.1, with the potentials In_d, Ga_d_GW, Zn, O and H, at 450 eV, in a periodic amorphous cell of about 72 metal atoms, made self-consistent at the one k-point (¼, ¼, ¼). Each run begins with a rough one in PBEsol, which in a charged cell gives a BRMIX warning, as it starts from neutral atoms. Every run is a single point at a structure that r²SCAN relaxed in our DFT code, in a cell that a learned potential had quenched. A defect's structure is a minimum from a search about one site. It needn't be the lowest there, nor its charge the stable one. The cell has one defect for about 100 O, and a uniform background cancels any charge. Its O are matched to the perfect film's by the least movement, which also names any vacant site, and a distance from the defect is from the nearest of that site and its H. The O K edge is the absorption of X-rays by one O's 1s electron, in the dipole approximation, as the mean of three polarisations. The cell is made self-consistent, without spin, with a whole 1s electron or half of one taken from that O and from the cell, in the meta-GGA r²SCAN or LAK. With that density held, the empty levels are found at four special k-points. A line's energy is its level, plus the cost in total energy of the whole hole in the same functional, plus one constant for each method, which puts crystalline ZnO's highest peak at 537.6 eV, the median of seven published spectra, which span 1.1 eV. Lines are Gaussians, 1 eV wide at half height, and there are no vibrations or excitations of a second electron. Everything is for 528 to 548 eV. The edge is where the cross-section first reaches 0.25 Mb, the mean energy is weighted by it, and a peak is a maximum that stands out by 3% of the highest. An initial-state shift is the depth of r²SCAN's 1s level with no hole, less the mean in the perfect cell. For that, the levels of the half of the atoms that lie furthest from the defect are aligned with the perfect cell's. The O is the hydroxyl's, or at a vacancy the one within 4 Å whose level the vacancy changes most, up or down. It's compared with the O at the same site of the perfect film. A film's spectrum would be the mean over all its O. In, Ga and Zn count as bonded to O within 2.65, 2.35 and 2.5 Å, and to H within 2.45, 2.2 and 2.25, and H to O within 1.3. At three sites in r²SCAN with a whole hole, a 3×3×3 mesh in place of the four k-points changed the cross-section by 1% on average, and moved the edge and peaks by at most 0.1 eV, though a faint peak can come or go. No larger cell was tried, and no second code has repeated a spectrum. Six measured peaks of crystalline β-Ga₂O₃, In₂O₃ and Mg(OH)₂ were compared with our nearest ones. On the scale that we had fixed beforehand, from the highest peaks of ZnO and MgO, r²SCAN's with a whole hole were 1.0 eV off on average, or 30% of the peaks' spacing, which misses our bar of 15%. That matched different peaks of MgO, so after seeing the spectra we set the scale here on ZnO alone. On it the miss is 0.5 eV (15%) with a whole hole in either functional, which is no fresh test. Half a hole does as well on the oxides, but gives no separate first peak in the hydroxide. The heights weren't checked, and we found no measured spectrum of a film like these or of a defect."], "members": [{"member": "cell 1, site 122, O 158 (Ga2Zn)", "r²SCAN, whole hole": 531.99, "r²SCAN, half a hole": 531.68, "LAK, whole hole": 531.89}, {"member": "cell 1, site 136, O 127 (Ga2)", "r²SCAN, whole hole": 531.52, "r²SCAN, half a hole": 531.87, "LAK, whole hole": 531.5}, {"member": "cell 1, site 151, O 156 (GaZn2)", "r²SCAN, whole hole": 532.14, "r²SCAN, half a hole": 532.31, "LAK, whole hole": 532.11}, {"member": "cell 1, site 154, O 123 (Ga2Zn)", "r²SCAN, whole hole": 532.31, "r²SCAN, half a hole": 532.26, "LAK, whole hole": 532.28}, {"r²SCAN, whole hole": 532.9, "LAK, whole hole": 532.8}, {"member": "cell 2, site 115, O 79 (Ga2Zn)", "r²SCAN, half a hole": 532.26, "LAK, whole hole": 532.21}, {"member": "cell 2, site 131, O 130 (Ga2Zn)", "r²SCAN, half a hole": 531.9, "LAK, whole hole": 531.84}, {"r²SCAN, whole hole": 532.35, "r²SCAN, half a hole": 532.54, "LAK, whole hole": 532.29}, {"r²SCAN, whole hole": 532.58, "r²SCAN, half a hole": 532.54, "LAK, whole hole": 532.53}, {"r²SCAN, half a hole": 532.22, "LAK, whole hole": 531.86}, {"member": "cell 3, site 162, O 122 (Ga2Zn2)", "r²SCAN, whole hole": 531.96, "r²SCAN, half a hole": 531.78, "LAK, whole hole": 531.89}, {"member": "cell 4, site 130, O 117 (Ga3)", "r²SCAN, whole hole": 532.97, "r²SCAN, half a hole": 533.04, "LAK, whole hole": 532.95}, {"note": "Its form leaves a lasting rearrangement of the film.", "r²SCAN, whole hole": 531.49, "r²SCAN, half a hole": 531.56, "LAK, whole hole": 531.44}, {"r²SCAN, whole hole": 532.23, "r²SCAN, half a hole": 532.08, "LAK, whole hole": 532.11}, {"member": "cell 4, site 169, O 115 (Ga3Zn)", "r²SCAN, half a hole": 532.86, "LAK, whole hole": 532.81}, {"member": "cell 5, site 133, O 123 (Ga2Zn)", "r²SCAN, whole hole": 532.47, "r²SCAN, half a hole": 532.59, "LAK, whole hole": 532.44}, {"r²SCAN, whole hole": 531.9, "r²SCAN, half a hole": 531.93, "LAK, whole hole": 531.86}, {"member": "cell 5, site 72, O 149 (Ga2Zn)", "r²SCAN, whole hole": 532.29, "r²SCAN, half a hole": 532.44, "LAK, whole hole": 532.23}, {"note": "Its form leaves a lasting rearrangement of the film.", "r²SCAN, half a hole": 531.86, "LAK, whole hole": 531.8}, {"member": "cell 6, site 113, O 79 (Ga2Zn)", "note": "Its form leaves a lasting rearrangement of the film.", "r²SCAN, whole hole": 532.71, "r²SCAN, half a hole": 532.78, "LAK, whole hole": 532.65}, {"r²SCAN, whole hole": 532.22, "r²SCAN, half a hole": 532.34, "LAK, whole hole": 532.17}, {"r²SCAN, whole hole": 532.88, "r²SCAN, half a hole": 532.86, "LAK, whole hole": 532.82}, {"member": "cell 6, site 142, O 98 (Ga3)", "note": "Its form leaves a lasting rearrangement of the film.", "r²SCAN, whole hole": 531.99, "r²SCAN, half a hole": 531.93, "LAK, whole hole": 531.95}, {"member": "cell 7, site 167, O 168 (Ga2Zn)", "r²SCAN, whole hole": 532.99, "r²SCAN, half a hole": 533.01}, {"member": "cell 7, site 171, O 96 (Ga3Zn)", "r²SCAN, whole hole": 532.38, "r²SCAN, half a hole": 532.25, "LAK, whole hole": 532.43}, {"member": "cell 7, site 72, O 99 (Ga2Zn)", "r²SCAN, half a hole": 532.45, "LAK, whole hole": 532.35}, {"member": "cell 7, site 93, O 113 (Ga2Zn)", "r²SCAN, whole hole": 531.78, "r²SCAN, half a hole": 531.78, "LAK, whole hole": 531.69}, {"member": "cell 8, site 132, O 146 (Ga4)", "r²SCAN, whole hole": 532.81, "r²SCAN, half a hole": 532.81, "LAK, whole hole": 532.78}, {"member": "cell 8, site 133, O 106 (Ga2Zn)", "note": "Its form leaves a lasting rearrangement of the film.", "r²SCAN, whole hole": 532.01, "r²SCAN, half a hole": 532.04, "LAK, whole hole": 531.95}, {"member": "cell 8, site 146, O 79 (Ga3)", "r²SCAN, whole hole": 532.97, "r²SCAN, half a hole": 533.09}, {"member": "cell 8, site 161, O 137 (Ga3)", "r²SCAN, whole hole": 533.25, "r²SCAN, half a hole": 533.38, "LAK, whole hole": 533.19}]}, {"quantity": "the mean energy of the most changed O within 4 Å at charge 0, in eV", "methods_and_checks": ["Plane-wave PAW DFT in VASP 6.6.1, with the potentials In_d, Ga_d_GW, Zn, O and H, at 450 eV, in a periodic amorphous cell of about 72 metal atoms, made self-consistent at the one k-point (¼, ¼, ¼). Each run begins with a rough one in PBEsol, which in a charged cell gives a BRMIX warning, as it starts from neutral atoms. Every run is a single point at a structure that r²SCAN relaxed in our DFT code, in a cell that a learned potential had quenched. A defect's structure is a minimum from a search about one site. It needn't be the lowest there, nor its charge the stable one. The cell has one defect for about 100 O, and a uniform background cancels any charge. Its O are matched to the perfect film's by the least movement, which also names any vacant site, and a distance from the defect is from the nearest of that site and its H. The O K edge is the absorption of X-rays by one O's 1s electron, in the dipole approximation, as the mean of three polarisations. The cell is made self-consistent, without spin, with a whole 1s electron or half of one taken from that O and from the cell, in the meta-GGA r²SCAN or LAK. With that density held, the empty levels are found at four special k-points. A line's energy is its level, plus the cost in total energy of the whole hole in the same functional, plus one constant for each method, which puts crystalline ZnO's highest peak at 537.6 eV, the median of seven published spectra, which span 1.1 eV. Lines are Gaussians, 1 eV wide at half height, and there are no vibrations or excitations of a second electron. Everything is for 528 to 548 eV. The edge is where the cross-section first reaches 0.25 Mb, the mean energy is weighted by it, and a peak is a maximum that stands out by 3% of the highest. An initial-state shift is the depth of r²SCAN's 1s level with no hole, less the mean in the perfect cell. For that, the levels of the half of the atoms that lie furthest from the defect are aligned with the perfect cell's. The O is the hydroxyl's, or at a vacancy the one within 4 Å whose level the vacancy changes most, up or down. It's compared with the O at the same site of the perfect film. A film's spectrum would be the mean over all its O. In, Ga and Zn count as bonded to O within 2.65, 2.35 and 2.5 Å, and to H within 2.45, 2.2 and 2.25, and H to O within 1.3. At three sites in r²SCAN with a whole hole, a 3×3×3 mesh in place of the four k-points changed the cross-section by 1% on average, and moved the edge and peaks by at most 0.1 eV, though a faint peak can come or go. No larger cell was tried, and no second code has repeated a spectrum. Six measured peaks of crystalline β-Ga₂O₃, In₂O₃ and Mg(OH)₂ were compared with our nearest ones. On the scale that we had fixed beforehand, from the highest peaks of ZnO and MgO, r²SCAN's with a whole hole were 1.0 eV off on average, or 30% of the peaks' spacing, which misses our bar of 15%. That matched different peaks of MgO, so after seeing the spectra we set the scale here on ZnO alone. On it the miss is 0.5 eV (15%) with a whole hole in either functional, which is no fresh test. Half a hole does as well on the oxides, but gives no separate first peak in the hydroxide. The heights weren't checked, and we found no measured spectrum of a film like these or of a defect."], "members": [{"member": "cell 1, site 122, O 158 (Ga2Zn)", "r²SCAN, whole hole": 538.9, "r²SCAN, half a hole": 539.21, "LAK, whole hole": 538.89}, {"member": "cell 1, site 136, O 127 (Ga2)", "r²SCAN, whole hole": 538.72, "r²SCAN, half a hole": 539.08, "LAK, whole hole": 538.68}, {"member": "cell 1, site 151, O 156 (GaZn2)", "r²SCAN, whole hole": 538.74, "r²SCAN, half a hole": 539.03, "LAK, whole hole": 538.69}, {"member": "cell 1, site 154, O 123 (Ga2Zn)", "r²SCAN, half a hole": 539.22, "LAK, whole hole": 538.82}, {"r²SCAN, whole hole": 538.86, "r²SCAN, half a hole": 539.31, "LAK, whole hole": 538.8}, {"member": "cell 2, site 115, O 79 (Ga2Zn)", "r²SCAN, whole hole": 538.28, "LAK, whole hole": 538.23}, {"member": "cell 2, site 131, O 130 (Ga2Zn)", "r²SCAN, whole hole": 538.88, "r²SCAN, half a hole": 539.21}, {"r²SCAN, half a hole": 539.01, "LAK, whole hole": 538.63}, {"r²SCAN, whole hole": 538.7, "r²SCAN, half a hole": 539.03, "LAK, whole hole": 538.65}, {"r²SCAN, half a hole": 539.19, "LAK, whole hole": 538.8}, {"member": "cell 3, site 162, O 122 (Ga2Zn2)", "r²SCAN, whole hole": 539.08, "r²SCAN, half a hole": 539.52, "LAK, whole hole": 539.08}, {"member": "cell 4, site 130, O 117 (Ga3)", "r²SCAN, whole hole": 539.01, "r²SCAN, half a hole": 539.42, "LAK, whole hole": 538.95}, {"note": "Its form leaves a lasting rearrangement of the film.", "r²SCAN, whole hole": 538.45, "r²SCAN, half a hole": 538.67, "LAK, whole hole": 538.4}, {"r²SCAN, whole hole": 538.93, "r²SCAN, half a hole": 539.19, "LAK, whole hole": 538.9}, {"member": "cell 4, site 169, O 115 (Ga3Zn)", "r²SCAN, whole hole": 538.57, "r²SCAN, half a hole": 538.98, "LAK, whole hole": 538.56}, {"member": "cell 5, site 133, O 123 (Ga2Zn)", "r²SCAN, whole hole": 538.62, "r²SCAN, half a hole": 539.06, "LAK, whole hole": 538.56}, {"r²SCAN, whole hole": 538.23, "r²SCAN, half a hole": 538.6, "LAK, whole hole": 538.17}, {"member": "cell 5, site 72, O 149 (Ga2Zn)", "r²SCAN, whole hole": 538.78, "r²SCAN, half a hole": 539.18, "LAK, whole hole": 538.74}, {"note": "Its form leaves a lasting rearrangement of the film.", "r²SCAN, whole hole": 538.72, "r²SCAN, half a hole": 539.04, "LAK, whole hole": 538.7}, {"member": "cell 6, site 113, O 79 (Ga2Zn)", "note": "Its form leaves a lasting rearrangement of the film.", "r²SCAN, half a hole": 539.28}, {"r²SCAN, whole hole": 538.48, "LAK, whole hole": 538.42}, {"r²SCAN, whole hole": 538.75, "r²SCAN, half a hole": 539.17, "LAK, whole hole": 538.72}, {"member": "cell 6, site 142, O 98 (Ga3)", "note": "Its form leaves a lasting rearrangement of the film.", "r²SCAN, whole hole": 538.96, "r²SCAN, half a hole": 539.35, "LAK, whole hole": 538.95}, {"member": "cell 7, site 167, O 168 (Ga2Zn)", "r²SCAN, half a hole": 539.0, "LAK, whole hole": 538.5}, {"member": "cell 7, site 171, O 96 (Ga3Zn)", "r²SCAN, whole hole": 539.18, "r²SCAN, half a hole": 539.56, "LAK, whole hole": 539.17}, {"member": "cell 7, site 72, O 99 (Ga2Zn)", "r²SCAN, half a hole": 539.11, "LAK, whole hole": 538.68}, {"member": "cell 7, site 93, O 113 (Ga2Zn)", "r²SCAN, whole hole": 538.26}, {"member": "cell 8, site 132, O 146 (Ga4)", "r²SCAN, whole hole": 539.14, "r²SCAN, half a hole": 539.52, "LAK, whole hole": 539.16}, {"member": "cell 8, site 133, O 106 (Ga2Zn)", "note": "Its form leaves a lasting rearrangement of the film.", "r²SCAN, whole hole": 539.2, "r²SCAN, half a hole": 539.5, "LAK, whole hole": 539.14}, {"member": "cell 8, site 146, O 79 (Ga3)", "r²SCAN, half a hole": 539.27}, {"member": "cell 8, site 161, O 137 (Ga3)", "r²SCAN, half a hole": 539.02, "LAK, whole hole": 538.52}]}, {"quantity": "the change from the perfect film in the edge of the most changed O within 4 Å at charge 0, in eV", "methods_and_checks": ["Plane-wave PAW DFT in VASP 6.6.1, with the potentials In_d, Ga_d_GW, Zn, O and H, at 450 eV, in a periodic amorphous cell of about 72 metal atoms, made self-consistent at the one k-point (¼, ¼, ¼). Each run begins with a rough one in PBEsol, which in a charged cell gives a BRMIX warning, as it starts from neutral atoms. Every run is a single point at a structure that r²SCAN relaxed in our DFT code, in a cell that a learned potential had quenched. A defect's structure is a minimum from a search about one site. It needn't be the lowest there, nor its charge the stable one. The cell has one defect for about 100 O, and a uniform background cancels any charge. Its O are matched to the perfect film's by the least movement, which also names any vacant site, and a distance from the defect is from the nearest of that site and its H. The O K edge is the absorption of X-rays by one O's 1s electron, in the dipole approximation, as the mean of three polarisations. The cell is made self-consistent, without spin, with a whole 1s electron or half of one taken from that O and from the cell, in the meta-GGA r²SCAN or LAK. With that density held, the empty levels are found at four special k-points. A line's energy is its level, plus the cost in total energy of the whole hole in the same functional, plus one constant for each method, which puts crystalline ZnO's highest peak at 537.6 eV, the median of seven published spectra, which span 1.1 eV. Lines are Gaussians, 1 eV wide at half height, and there are no vibrations or excitations of a second electron. Everything is for 528 to 548 eV. The edge is where the cross-section first reaches 0.25 Mb, the mean energy is weighted by it, and a peak is a maximum that stands out by 3% of the highest. An initial-state shift is the depth of r²SCAN's 1s level with no hole, less the mean in the perfect cell. For that, the levels of the half of the atoms that lie furthest from the defect are aligned with the perfect cell's. The O is the hydroxyl's, or at a vacancy the one within 4 Å whose level the vacancy changes most, up or down. It's compared with the O at the same site of the perfect film. A film's spectrum would be the mean over all its O. In, Ga and Zn count as bonded to O within 2.65, 2.35 and 2.5 Å, and to H within 2.45, 2.2 and 2.25, and H to O within 1.3. At three sites in r²SCAN with a whole hole, a 3×3×3 mesh in place of the four k-points changed the cross-section by 1% on average, and moved the edge and peaks by at most 0.1 eV, though a faint peak can come or go. No larger cell was tried, and no second code has repeated a spectrum. Six measured peaks of crystalline β-Ga₂O₃, In₂O₃ and Mg(OH)₂ were compared with our nearest ones. On the scale that we had fixed beforehand, from the highest peaks of ZnO and MgO, r²SCAN's with a whole hole were 1.0 eV off on average, or 30% of the peaks' spacing, which misses our bar of 15%. That matched different peaks of MgO, so after seeing the spectra we set the scale here on ZnO alone. On it the miss is 0.5 eV (15%) with a whole hole in either functional, which is no fresh test. Half a hole does as well on the oxides, but gives no separate first peak in the hydroxide. The heights weren't checked, and we found no measured spectrum of a film like these or of a defect."], "members": [{"member": "cell 1, site 122, O 158 (Ga2Zn)", "r²SCAN, whole hole": -0.54, "r²SCAN, half a hole": -0.81, "LAK, whole hole": -0.54}, {"member": "cell 1, site 136, O 127 (Ga2)", "r²SCAN, whole hole": -1.5, "r²SCAN, half a hole": -1.32, "LAK, whole hole": -1.48}, {"member": "cell 1, site 151, O 156 (GaZn2)", "r²SCAN, whole hole": -0.54, "r²SCAN, half a hole": -0.41, "LAK, whole hole": -0.46}, {"member": "cell 1, site 154, O 123 (Ga2Zn)", "r²SCAN, half a hole": -0.46, "LAK, whole hole": -0.34}, {"r²SCAN, half a hole": -0.34}, {"member": "cell 2, site 115, O 79 (Ga2Zn)", "r²SCAN, whole hole": -0.64, "r²SCAN, half a hole": -0.77, "LAK, whole hole": -0.61}, {"member": "cell 2, site 131, O 130 (Ga2Zn)", "r²SCAN, whole hole": -0.56, "r²SCAN, half a hole": -0.68, "LAK, whole hole": -0.6}, {"r²SCAN, whole hole": -0.2, "r²SCAN, half a hole": -0.25, "LAK, whole hole": -0.27}, {"r²SCAN, whole hole": -0.2, "r²SCAN, half a hole": -0.48, "LAK, whole hole": -0.2}, {"r²SCAN, whole hole": -0.1, "r²SCAN, half a hole": -0.08, "LAK, whole hole": -0.06}, {"member": "cell 3, site 162, O 122 (Ga2Zn2)", "r²SCAN, whole hole": -0.03, "LAK, whole hole": 0.02}, {"r²SCAN, whole hole": 0.02, "r²SCAN, half a hole": -0.1, "LAK, whole hole": 0.07}, {"member": "cell 4, site 130, O 117 (Ga3)", "r²SCAN, whole hole": -0.21, "r²SCAN, half a hole": -0.27, "LAK, whole hole": -0.21}, {"note": "Its form leaves a lasting rearrangement of the film.", "r²SCAN, whole hole": -1.13, "r²SCAN, half a hole": -1.1, "LAK, whole hole": -1.14}, {"r²SCAN, whole hole": -0.45, "r²SCAN, half a hole": -0.54, "LAK, whole hole": -0.53}, {"member": "cell 4, site 169, O 115 (Ga3Zn)", "r²SCAN, whole hole": 0.19, "r²SCAN, half a hole": 0.06, "LAK, whole hole": 0.17}, {"member": "cell 5, site 133, O 123 (Ga2Zn)", "r²SCAN, half a hole": -0.35}, {"r²SCAN, half a hole": -0.84, "LAK, whole hole": -0.7}, {"member": "cell 5, site 72, O 149 (Ga2Zn)", "r²SCAN, whole hole": -0.64, "r²SCAN, half a hole": -0.58, "LAK, whole hole": -0.66}, {"note": "Its form leaves a lasting rearrangement of the film.", "r²SCAN, whole hole": -0.4, "r²SCAN, half a hole": -0.71, "LAK, whole hole": -0.42}, {"member": "cell 6, site 113, O 79 (Ga2Zn)", "note": "Its form leaves a lasting rearrangement of the film.", "r²SCAN, whole hole": -0.22, "LAK, whole hole": -0.27}, {"r²SCAN, whole hole": 0.07, "r²SCAN, half a hole": 0.03, "LAK, whole hole": 0.08}, {"r²SCAN, half a hole": 0.04}, {"member": "cell 6, site 142, O 98 (Ga3)", "note": "Its form leaves a lasting rearrangement of the film.", "r²SCAN, whole hole": -0.41, "r²SCAN, half a hole": -0.49}, {"member": "cell 7, site 167, O 168 (Ga2Zn)", "r²SCAN, whole hole": 0.26, "r²SCAN, half a hole": 0.09, "LAK, whole hole": 0.27}, {"member": "cell 7, site 171, O 96 (Ga3Zn)", "r²SCAN, half a hole": -0.55, "LAK, whole hole": -0.23}, {"member": "cell 7, site 72, O 99 (Ga2Zn)", "r²SCAN, whole hole": -0.47, "r²SCAN, half a hole": -0.49, "LAK, whole hole": -0.49}, {"member": "cell 7, site 93, O 113 (Ga2Zn)", "r²SCAN, whole hole": -1.04, "r²SCAN, half a hole": -1.02, "LAK, whole hole": -1.06}, {"member": "cell 8, site 132, O 146 (Ga4)", "r²SCAN, whole hole": -0.51, "r²SCAN, half a hole": -0.58, "LAK, whole hole": -0.5}, {"member": "cell 8, site 133, O 106 (Ga2Zn)", "note": "Its form leaves a lasting rearrangement of the film.", "r²SCAN, whole hole": -0.73, "r²SCAN, half a hole": -0.69, "LAK, whole hole": -0.73}, {"member": "cell 8, site 146, O 79 (Ga3)", "r²SCAN, whole hole": -0.35, "r²SCAN, half a hole": -0.44, "LAK, whole hole": -0.38}, {"member": "cell 8, site 161, O 137 (Ga3)"}]}, {"quantity": "the change from the perfect film in the mean energy of the most changed O within 4 Å at charge 0, in eV", "methods_and_checks": ["Plane-wave PAW DFT in VASP 6.6.1, with the potentials In_d, Ga_d_GW, Zn, O and H, at 450 eV, in a periodic amorphous cell of about 72 metal atoms, made self-consistent at the one k-point (¼, ¼, ¼). Each run begins with a rough one in PBEsol, which in a charged cell gives a BRMIX warning, as it starts from neutral atoms. Every run is a single point at a structure that r²SCAN relaxed in our DFT code, in a cell that a learned potential had quenched. A defect's structure is a minimum from a search about one site. It needn't be the lowest there, nor its charge the stable one. The cell has one defect for about 100 O, and a uniform background cancels any charge. Its O are matched to the perfect film's by the least movement, which also names any vacant site, and a distance from the defect is from the nearest of that site and its H. The O K edge is the absorption of X-rays by one O's 1s electron, in the dipole approximation, as the mean of three polarisations. The cell is made self-consistent, without spin, with a whole 1s electron or half of one taken from that O and from the cell, in the meta-GGA r²SCAN or LAK. With that density held, the empty levels are found at four special k-points. A line's energy is its level, plus the cost in total energy of the whole hole in the same functional, plus one constant for each method, which puts crystalline ZnO's highest peak at 537.6 eV, the median of seven published spectra, which span 1.1 eV. Lines are Gaussians, 1 eV wide at half height, and there are no vibrations or excitations of a second electron. Everything is for 528 to 548 eV. The edge is where the cross-section first reaches 0.25 Mb, the mean energy is weighted by it, and a peak is a maximum that stands out by 3% of the highest. An initial-state shift is the depth of r²SCAN's 1s level with no hole, less the mean in the perfect cell. For that, the levels of the half of the atoms that lie furthest from the defect are aligned with the perfect cell's. The O is the hydroxyl's, or at a vacancy the one within 4 Å whose level the vacancy changes most, up or down. It's compared with the O at the same site of the perfect film. A film's spectrum would be the mean over all its O. In, Ga and Zn count as bonded to O within 2.65, 2.35 and 2.5 Å, and to H within 2.45, 2.2 and 2.25, and H to O within 1.3. At three sites in r²SCAN with a whole hole, a 3×3×3 mesh in place of the four k-points changed the cross-section by 1% on average, and moved the edge and peaks by at most 0.1 eV, though a faint peak can come or go. No larger cell was tried, and no second code has repeated a spectrum. Six measured peaks of crystalline β-Ga₂O₃, In₂O₃ and Mg(OH)₂ were compared with our nearest ones. On the scale that we had fixed beforehand, from the highest peaks of ZnO and MgO, r²SCAN's with a whole hole were 1.0 eV off on average, or 30% of the peaks' spacing, which misses our bar of 15%. That matched different peaks of MgO, so after seeing the spectra we set the scale here on ZnO alone. On it the miss is 0.5 eV (15%) with a whole hole in either functional, which is no fresh test. Half a hole does as well on the oxides, but gives no separate first peak in the hydroxide. The heights weren't checked, and we found no measured spectrum of a film like these or of a defect."], "members": [{"member": "cell 1, site 122, O 158 (Ga2Zn)", "r²SCAN, half a hole": 0.03}, {"member": "cell 1, site 136, O 127 (Ga2)", "r²SCAN, whole hole": -0.19, "r²SCAN, half a hole": -0.35, "LAK, whole hole": -0.19}, {"member": "cell 1, site 151, O 156 (GaZn2)", "r²SCAN, whole hole": -0.66, "LAK, whole hole": -0.68}, {"member": "cell 1, site 154, O 123 (Ga2Zn)", "r²SCAN, half a hole": 0.05}, {"r²SCAN, whole hole": -0.17, "r²SCAN, half a hole": -0.2}, {"member": "cell 2, site 115, O 79 (Ga2Zn)", "r²SCAN, whole hole": -0.25, "r²SCAN, half a hole": -0.37, "LAK, whole hole": -0.27}, {"member": "cell 2, site 131, O 130 (Ga2Zn)", "r²SCAN, whole hole": 0.07, "r²SCAN, half a hole": -0.05, "LAK, whole hole": 0.06}, {"r²SCAN, whole hole": -0.04, "r²SCAN, half a hole": -0.1, "LAK, whole hole": -0.02}, {"r²SCAN, whole hole": -0.1, "r²SCAN, half a hole": -0.26}, {"r²SCAN, whole hole": 0.01, "r²SCAN, half a hole": 0.03, "LAK, whole hole": 0.02}, {"member": "cell 3, site 162, O 122 (Ga2Zn2)", "r²SCAN, half a hole": 0.38, "LAK, whole hole": 0.34}, {"member": "cell 4, site 130, O 117 (Ga3)", "r²SCAN, whole hole": 0.05, "r²SCAN, half a hole": -0.05, "LAK, whole hole": 0.05}, {"note": "Its form leaves a lasting rearrangement of the film.", "r²SCAN, whole hole": -0.49, "r²SCAN, half a hole": -0.73, "LAK, whole hole": -0.52}, {"r²SCAN, whole hole": -0.23, "r²SCAN, half a hole": -0.4, "LAK, whole hole": -0.23}, {"member": "cell 4, site 169, O 115 (Ga3Zn)", "LAK, whole hole": -0.09}, {"member": "cell 5, site 133, O 123 (Ga2Zn)", "r²SCAN, whole hole": 0.22, "LAK, whole hole": 0.21}, {"r²SCAN, whole hole": -0.49, "r²SCAN, half a hole": -0.6, "LAK, whole hole": -0.52}, {"member": "cell 5, site 72, O 149 (Ga2Zn)", "r²SCAN, whole hole": 0.0, "LAK, whole hole": 0.0}, {"note": "Its form leaves a lasting rearrangement of the film.", "r²SCAN, half a hole": -0.24}, {"member": "cell 6, site 113, O 79 (Ga2Zn)", "note": "Its form leaves a lasting rearrangement of the film.", "r²SCAN, whole hole": 0.23, "LAK, whole hole": 0.23}, {"r²SCAN, whole hole": -0.04, "LAK, whole hole": -0.04}, {"r²SCAN, whole hole": -0.09, "LAK, whole hole": -0.09}, {"member": "cell 6, site 142, O 98 (Ga3)", "note": "Its form leaves a lasting rearrangement of the film.", "r²SCAN, whole hole": -0.04, "r²SCAN, half a hole": 0.01, "LAK, whole hole": -0.02}, {"member": "cell 7, site 167, O 168 (Ga2Zn)", "r²SCAN, half a hole": -0.31}, {"member": "cell 7, site 171, O 96 (Ga3Zn)", "r²SCAN, whole hole": 0.05, "r²SCAN, half a hole": 0.05, "LAK, whole hole": 0.05}, {"member": "cell 7, site 72, O 99 (Ga2Zn)", "r²SCAN, whole hole": 0.1, "r²SCAN, half a hole": -0.01, "LAK, whole hole": 0.09}, {"member": "cell 7, site 93, O 113 (Ga2Zn)", "r²SCAN, whole hole": -0.2, "LAK, whole hole": -0.21}, {"member": "cell 8, site 132, O 146 (Ga4)"}, {"member": "cell 8, site 133, O 106 (Ga2Zn)", "note": "Its form leaves a lasting rearrangement of the film.", "LAK, whole hole": 0.26}, {"member": "cell 8, site 146, O 79 (Ga3)", "r²SCAN, whole hole": -0.2, "r²SCAN, half a hole": -0.24, "LAK, whole hole": -0.19}, {"member": "cell 8, site 161, O 137 (Ga3)", "r²SCAN, whole hole": 0.05, "r²SCAN, half a hole": -0.03, "LAK, whole hole": 0.03}]}]}